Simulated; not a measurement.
{"formula": "MgBeTe2", "space_group": "P-4m2", "property": "Raman spectrum", "method": {"name": "harmonic modes at Γ, from force constants by displacements in r²SCAN+rVV10, and Born charges and Raman tensors by perturbation theory in r²SCAN, with Placzek's formula for a powder's areas at 532 nm and 300 K, off resonance", "program": "The DFT code, with our own scripts for the modes, their symmetries and their areas", "known_error": "In our tests on 40 insulators, half of 110 measured Raman lines were met within 1.4%, and nine in ten within 7%; the line of largest area was the one that is measured strongest in 8 of 10 crystals (whose spectra we took from memory), and no efficiency was set against a measured one."}, "notes": ["Strongest means of largest area. Widths aren't calculated, and a narrow line may stand taller.", "Only a few kinds of bond are examined in naming a mode's motion, so it may also stretch others.", "Stability away from Γ wasn't calculated.", "The values leave out spin–orbit coupling.", "The remaining notes are on the crystal's structure and ground state.", "The gap in r²SCAN+rVV10 is typically 20 to 30% too narrow, by our tests.", "With spin–orbit coupling a gap in r²SCAN+rVV10 is usually too narrow, so it needn't be nearer the real one than the gap without."], "caution": "Some of these results are doubtful; see the notes after them.", "structure": {"cell": {"a": 4.203, "c": 6.247}, "sites": [["Mg", "1a", 0, 0, 0], ["Be", "1c", 0.5, 0.5, 0.5], ["Te", "2g", 0, 0.5, 0.2847]], "relaxed_in": "r²SCAN+rVV10", "starting_structure": "a calculated one from the Alexandria database"}, "values": {"lines_allowed_by_symmetry": 6, "strongest_line_cm-1": 74, "strongest_line_percent_of_area": 31, "strongest_line_efficiency_1e-9_per_cm_per_sr": 180, "total_efficiency_1e-9_per_cm_per_sr": 590, "lines": [{"frequency_cm-1": 74, "symmetry": "E", "area_percent_of_strongest": 100, "kinetic_energy_and_motion": "Te 88%"}, {"frequency_cm-1": 144, "symmetry": "A1", "area_percent_of_strongest": 91, "kinetic_energy_and_motion": "Te 100%"}, {"frequency_cm-1": 247, "symmetry": "E", "area_percent_of_strongest": 5, "kinetic_energy_and_motion": "Mg 82%, Te 17%"}, {"frequency_cm-1": 295, "symmetry": "B2", "area_percent_of_strongest": 15, "kinetic_energy_and_motion": "Mg 87%"}, {"frequency_cm-1": 367, "symmetry": "E", "area_percent_of_strongest": 80, "kinetic_energy_and_motion": "Be 93%; stretches Be–Te"}, {"frequency_cm-1": 456, "symmetry": "B2", "area_percent_of_strongest": 30, "kinetic_energy_and_motion": "Be 94%; stretches Be–Te"}], "optical_modes_by_where_symmetry_allows_them": {"Raman": "A1", "Raman and infrared": "2B2 + 3E"}, "mean_electronic_permittivity": 5.93}, "ground_state": {"method": "r²SCAN+rVV10", "program": "dft", "energy_above_hull_meV_per_atom": 69, "magnetic_order": "none"}, "notes_on_the_results": {"notes": ["The line at 144 cm⁻¹ is 91% as strong as the strongest, so a small error could make them change places.", "With a least direct gap of only 2.56 eV in r²SCAN+rVV10, the Raman strengths are rough, and in our test a gap of 1.2 eV gave ZnO the wrong strongest line. They grow fast as a gap narrows, so any error in the gap shows in them, and a laser of 2.33 eV that is near the real gap, or above it, gives other strengths, by resonance.", "Polar modes are given at their transverse frequencies, with only the Raman area that is scattered within about 15 cm⁻¹ of those. Their longitudinal and oblique waves scatter at other frequencies, up to 468 cm⁻¹, and are left out of the lines, the total and the shares."]}, "run_times": {"this_property": ["r²SCAN+rVV10 finite-difference Γ-point phonons with their ground state (4 atoms, 150 k-points): 14 s on 16 vCPUs (AMD EPYC).", "r²SCAN DFPT permittivity and Born charges with their ground state (4 atoms, 150 k-points, further k-points of its own for the field's response): 26 s on 4 vCPUs (AMD EPYC).", "r²SCAN DFPT Raman tensors and χ⁽²⁾ with their ground state (4 atoms, 144 k-points, 486-point k-mesh for the density and further k-points of its own for the field's response): 1.7 min on 16 vCPUs (Intel Xeon).", "Together these used 33 vCPU-minutes."]}}